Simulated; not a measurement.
{"formula": "ScCo5P2", "space_group": "Immm", "property": "electric field gradients and quadrupole couplings", "method": {"name": "r²SCAN", "program": "dft", "known_error": "In our tests on 74 crystals, none a known magnet or with a U, 83 quadrupole couplings lay typically 10% from the measured ones, but small ones can be far off, and in four salts with nearly degenerate d orbitals Fe's Mössbauer splittings were mostly 1.6 to 3 times too large."}, "notes": ["The gradients are for atoms at rest. Vzz is the tensor's principal value of largest size. A coupling is the size of eQVzz/h, for the isotope's tabulated quadrupole moment Q (Stone, IAEA, INDC(NDS)-0833, 2021). A site's number counts its element's sites in the structure's order.", "The gradients are those of the magnetic state, whose order, uneven filling of the orbitals or slight distortion can give a site a gradient or an asymmetry that the structure's symmetry forbids. Where it makes a site's atoms differ, the largest is given. An NQR line leaves out the hyperfine field of that order, which would split it.", "The remaining notes are on the crystal's structure and ground state.", "r²SCAN puts the magnetic metals Cr, Fe and Co too low in energy beside many of their compounds, so one that has been made can seem unstable, most of all where that element is among its competing phases.", "r²SCAN can give a metal moments that are too large, or that the real one lacks, and can choose the wrong order."], "caution": "Some of these results are doubtful; see the notes after them.", "values": {"sites": {"Sc": {"Vzz_1e21_V_per_m2": 1.95, "asymmetry": 0.11, "Vzz_axis": "along c", "isotope": "45Sc", "quadrupole_coupling_size_MHz": 10.4, "highest_NQR_line_MHz": 2.22}, "Co1": {"Vzz_1e21_V_per_m2": -10.7, "asymmetry": 0.98, "isotope": "59Co", "quadrupole_coupling_size_MHz": 109, "highest_NQR_line_MHz": 20.9}, "Co2": {"Vzz_1e21_V_per_m2": -3.76, "asymmetry": 0.38, "isotope": "59Co", "quadrupole_coupling_size_MHz": 38.2, "highest_NQR_line_MHz": 8.06}, "P": {"Vzz_1e21_V_per_m2": 2.63, "asymmetry": 0.76}}}, "structure": {"cell": {"a": 3.457, "b": 6.404, "c": 8.609}, "sites": [["Sc", "2a", 0, 0, 0], ["Co", "2d", 0.5, 0, 0.5], ["Co", "8l", 0, 0.1927, 0.3532], ["P", "4j", 0.5, 0, 0.248]], "relaxed_in": "r²SCAN", "starting_structure": "a calculated one from the Alexandria database"}, "ground_state": {"method": "r²SCAN", "program": "dft", "energy_above_hull_meV_per_atom": 139, "magnetic_order": "antiferromagnetic"}, "notes_on_the_results": {"notes": ["At Co1, Co2 and P, a coarser mesh of k-points may change the gradient by up to a quarter, or by 0.04 × 10²¹ V/m² where it is small.", "Where the asymmetry is near 1, Vzz's sign and axis say little."]}, "run_times": {"this_property": ["r²SCAN single point with electric field gradients, 2 runs (16 atoms, spin-polarised): 61 s (490 k-points) and 2.6 min (910 k-points) on 16 vCPUs."]}}